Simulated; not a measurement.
{"formula": "SnReF6", "space_group": "Fm-3m", "property": "orbital make-up of the electronic states", "method": {"name": "r²SCAN, with Löwdin's projections of the states", "program": "our DFT code", "known_error": "In our tests on 61 crystals, our DFT code and VASP agreed within 0.05 eV on a centre and 1 point on a share nine times in ten, but another choice of orbitals often changes a share by 10 to 60% of itself, and typically moves a centre by 0.1 eV, or by 0.3 for an early metal's d and 0.7 for a metal's p."}, "notes": ["Our DFT code projects the states on free atoms' orbitals, made orthogonal by Löwdin's method, and our own script averages over energy, so counts and shares are approximate.", "A shell's centre is the mean energy of the middle 80% of its filled states, over all its element's atoms, and its marks are the means around their 10% and 90% points. Its count includes its share of the bonds, so a formally empty shell has one too.", "What a shell has below the lowest energy that is counted, as in the 2s bands of N, O and F, is left out, so its count can be short.", "Energies are from the valence-band top, and states are counted down to −12 eV, or −17 for Sn 5s. A shell may have gaps between its marks, so its centre is a mean and needn't be a level. Weight in a distant band can pull a mark far out, and the centre too.", "The shares of the highest filled and the lowest empty state are means over any states that are degenerate with them. Those within 0.3 eV can differ, since a flatter band nearby can outweigh that state.", "The rest of the states lies in shells that aren't named, such as most elements' outer s, or in no orbital, as between the atoms. Most metals' empty p shells aren't projected on, so their neighbours' counts and shares take in part of that weight.", "These states are calculated without spin–orbit coupling, which would split Re 5d and Sn 5p.", "The remaining notes are on the crystal's structure and ground state.", "With spin–orbit coupling a gap in r²SCAN is usually too narrow, so it needn't be nearer the real one than the gap without.", "The magnetic orders were compared without spin–orbit coupling, which is strong on Re, and can change which is lowest.", "r²SCAN can choose the wrong magnetic order, or give one to a crystal that really has none."], "caution": "The crystal's structure or ground state is in some doubt; see the notes after the results.", "values": {"filled_shells": {"Sn 5s": {"electrons_per_atom": 1.9, "centre_eV": -3.8, "lower_mark_eV": -8.5, "upper_mark_eV": -1.5}, "Sn 5p": {"electrons_per_atom": 0.6, "centre_eV": -6.31, "lower_mark_eV": -7.6, "upper_mark_eV": -3.6}, "Re 5d": {"electrons_per_atom": 4.3, "centre_eV": -3.24, "lower_mark_eV": -7.4, "upper_mark_eV": 0.0}, "F 2p": {"electrons_per_atom": 5.6, "centre_eV": -5.15, "lower_mark_eV": -7.2, "upper_mark_eV": -3.7}}, "shares_within_0.3_eV_of_the_valence_band_top_percent": {"Re 5d": 69, "F 2p": 28, "Sn 5p": 1, "the rest": 2}, "shares_within_0.3_eV_of_the_conduction_band_bottom_percent": {"Re 5d": 80, "F 2p": 15, "Sn 5p": 3, "the rest": 2}, "shares_of_the_highest_filled_state_percent": {"Re 5d": 69, "F 2p": 29, "the rest": 1}, "shares_of_the_lowest_empty_state_percent": {"Re 5d": 76, "F 2p": 13, "Sn 5p": 8, "the rest": 3}}, "structure": {"cell": {"a": 8.679}, "sites": [["Sn", "4a", 0, 0, 0], ["Re", "4b", 0.5, 0.5, 0.5], ["F", "24e", 0.2739, 0, 0]], "relaxed_in": "r²SCAN", "starting_structure": "a calculated one, made by putting other elements into a structure from the Materials Project or the Crystallography Open Database and relaxing it with the learned potential PET-OMat"}, "ground_state": {"method": "r²SCAN", "program": "our DFT code", "energy_above_hull_meV_per_atom": 68, "magnetic_order": "antiferromagnetic"}, "notes_on_the_results": {"notes": ["The remaining notes are on the crystal's structure and ground state.", "Another structure of this formula, one built by analogy with a form of MnSnF₆, in space group R-3, lies 14 meV per atom below the crystal.", "Without a U, the gap in r²SCAN of a compound with moments on an open d shell can be several times too narrow."]}, "run_times": {"this_property": ["Our DFT code, r²SCAN single point with density of states (16 atoms, 5×5×5 k-mesh, 11×11×11 k-mesh for the density of states, spin-polarised): 48 s on 16 vCPUs (Intel Xeon)."]}}